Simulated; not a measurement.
{"fragment": "Ir(PF3)3", "formula": "IrP3F9", "face": "IrAl(110)", "about": "Part of a network of reactions for the thermal atomic layer deposition of IrAl on itself. The slab was cut from the crystal at rev-vdW-DF2's lattice (a = 3.006 Å), and is 6.5 Å thick, with its lowest 50% of atoms held and Al and Ir outermost. In rev-vdW-DF2 it had the lowest surface energy, by only 1 to 3%, of 8 endings of 5 low-index faces that aren't polar, each in its smallest cell, at chemical potentials midway between those of the film's equilibria with its two neighbouring solids. In rev-vdW-DF2's tests of this slab with Cl, CO and an adatom, a finer k-mesh than the energies' moved an energy of adsorption by up to 0.04 eV (2.2%), a wider cell (where the site was the same) by 0.02 eV (1.0%), and more held layers by 0.08 eV (4.1%), where the percentages are of those energies' mean size.", "method": "Plane-wave PAW DFT. rev-vdW-DF2 made the structures and vibrations, from starts that learned potentials proposed, and r²SCAN+rVV10, optB88-vdW and RPBE are single points on those structures. optB88-vdW is close kin to rev-vdW-DF2, so their agreement shows little, and RPBE has no dispersion, so it binds large fragments too weakly. A star marks what is adsorbed. Each fragment is alone in its cell on a clean face, where a film that grows is crowded and rough. Energies are electronic, with no zero-point energy unless they say so. The slab is Al56Ir56, with its lowest 56 atoms held, in a cell of 1.79 nm² by 25 Å, with a dipole correction. Its k-mesh is 2×2 shifted for structures and 2×2 shifted for energies, which are extrapolated from a Gaussian smearing of 0.2 eV. Each energy had a search for lower electronic states. rev-vdW-DF2's also tested for a magnet, and the other methods have spin only where it found one. Free molecules and solids were relaxed in rev-vdW-DF2 too, in cells and meshes of their own, and each method has one cutoff for them and the slab. Atoms count as bonded within 1.22 times the sum of their covalent radii plus 0.1 Å, and hollows of different stacking aren't told apart. Wavenumbers are with the slab held still, so by the reduced mass the stretch of a bond to one of its atoms is too low, by up to about half where that atom is much the lighter.", "search": "The learned potential PET-MAD relaxed 112 starts, which were made by docking it at random sites. It then tried 96 changes to the lowest. Another learned potential relaxed 144 more starts. DFT relaxed 4 of the proposed structures.", "known_errors": ["Against 9 binding energies of H, O and small molecules on Ru, Rh and Ir, derived from measurements, the mean absolute error was 0.33 eV (29% of the mean size) in rev-vdW-DF2, 0.49 (43%) in r²SCAN+rVV10, 0.33 (29%) in optB88-vdW and 0.29 (25%) in RPBE. In rev-vdW-DF2, all of them were too strong. RPBE's error is mostly that of NH₃ and two alkanes, which it binds too weakly or not at all. In rev-vdW-DF2, 7 differences between them of over 0.2 eV (0.61 on average) were 25% off, and 100% had the right sign. So rev-vdW-DF2 missed our pass mark (0.2 eV and 25%, with differences under 50% off and 85% right in sign). Trends between faces are barely tested. No measured case had a halogen, a precursor or a large ligand, or was on Mo or a compound.", "In all 26 whole reactions that were checked against tabulated enthalpies (of metal halides, carbonyls and RuO₄), all four methods put the way from the gaseous precursor to the film too far uphill, by a mean 1.6 to 1.9 eV a molecule (47% to 57% of the mean size). Their spread doesn't show this error, and how it's shared among the steps is unknown.", "A random 75 early fragments were searched again, about three times as hard and from another seed. In rev-vdW-DF2 that found a state over 0.1 eV lower (3% of a mean formation energy) in 6 of them, by at most 0.8 eV. The larger ones among them had had about 50 to 65 starts on PET-MAD, where later ones have 112."], "first_starts_that_became_something_else_on_PET-MAD": {"Ir(PF2)(PF3)2* + F*": 23, "Ir(PF2)2(PF3)* + 2 F*": 23, "Ir(PF2)(PF)(PF3)* + 3 F*": 8, "Ir(PF2)2(PF)* + 4 F*": 3, "others": 19}, "formation_energy_eV": {"reaction": "Ir(solid) + 9 HF(g) + 3 PH3(g) → Ir(PF3)3* + 9 H2(g)", "rev-vdW-DF2": -7.59, "r²SCAN+rVV10": -8.7, "optB88-vdW": -8.11, "RPBE": -4.95, "range": "3.75 eV, 51% of their mean size (1.11 eV without RPBE)", "signs": "agree"}, "in_rev-vdW-DF2": {"bonded": "Ir to 2 Al and 2 Ir", "bonds_to_the_slab_Å": {"Ir1–Al(s)": [2.56, 2.56], "Ir1–Ir(s)": [3.02, 3.03]}, "own_bonds_Å": {"Ir1–P3": 2.21, "F2–P3": 1.59, "P3–F4": 1.58, "P3–F5": 1.58, "Ir1–P7": 2.23, "F6–P7": 1.58, "P7–F8": 1.58, "P7–F9": 1.58, "Ir1–P11": 2.23, "F10–P11": 1.58, "P11–F12": 1.58, "P11–F13": 1.58}, "bader_charge_e": -0.92, "bader_charges_e": {"Ir1": -0.99, "F2": -0.79, "P3": 2.43, "F4": -0.81, "F5": -0.81, "F6": -0.79, "P7": 2.44, "F8": -0.81, "F9": -0.81, "F10": -0.81, "P11": 2.44, "F12": -0.79, "F13": -0.81}, "work_function_eV": {"clean": 5.18, "with_it": 5.34}, "d_band_centre_of_the_bonded_atoms_when_clean_eV": -1.7, "largest_move_of_a_slab_atom_Å": 0.1, "wavenumbers_cm-1": "16 29 35 36 42 56 67 69 73 77 83 109 176 186 191 204 211 215 235 238 258 320 334 347 357 370 382 484 488 505 785 789 790 810 814 821 825 827 857", "structure_Å": "Ir1 0.00 0.00 1.95; F2 1.06 -1.50 4.53; P3 1.14 -1.61 2.95; F4 0.74 -3.14 2.89; F5 2.72 -1.75 2.89; F6 -1.73 -0.18 4.67; P7 -1.89 -0.25 3.10; F8 -3.07 0.79 2.99; F9 -2.75 -1.57 3.06; F10 0.28 3.17 2.97; P11 0.86 1.71 3.10; F12 0.73 1.58 4.67; F13 2.40 2.07 3.07; Al(s) -1.29 -0.93 -0.05; Al(s) 1.31 0.91 -0.05; Ir(s) 1.24 -1.75 -0.18; Ir(s) -1.22 1.73 -0.19"}, "run_times": ["a search for a fragment's poses with the learned potential PET-MAD (125 atoms): 1,019 s on 16 vCPUs (Intel Xeon).", "relaxations with a learned potential, and not DFT (125 atoms): 46 s on one shared H100.", "rev-vdW-DF2 relaxation of a slab, 5 runs (112 to 125 atoms): 81 to 2,078 s each on 16 vCPUs (AMD EPYC, Intel Xeon).", "rev-vdW-DF2 single point on a slab, with a search for lower electronic states, 3 runs (112 to 125 atoms): 57 to 1,629 s each on 16 vCPUs (AMD EPYC, Intel Xeon).", "r²SCAN+rVV10 single point on a slab, with a search for lower electronic states, 2 runs (112 to 125 atoms): 245 to 711 s each on 16 vCPUs (AMD EPYC, Intel Xeon).", "optB88-vdW single point on a slab, with a search for lower electronic states, 2 runs (112 to 125 atoms): 75 to 81 s each on 16 vCPUs (AMD EPYC, Intel Xeon).", "RPBE single point on a slab, with a search for lower electronic states, 2 runs (112 to 125 atoms): 37 to 50 s each on 16 vCPUs (AMD EPYC).", "rev-vdW-DF2 force constants of an adsorbate by finite differences in the DFT code, 3 runs (125 atoms): 738 to 799 s each on 16 vCPUs (AMD EPYC)."]}